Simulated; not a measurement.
{"formula": "Ca3CoO6", "space_group": "C2", "property": "refractive index and optical absorption", "method": {"name": "r²SCAN+U by independent particles, moved to HSE06's gap, without excitons, local fields, phonons or spin–orbit coupling", "program": "dft", "known_error": "We have no test on magnets, and in our tests on 54 other crystals with direct gaps over 1.2 eV, it missed the refractive index measured below the gap by 3% on average."}, "notes": ["HSE06 can hold up moments and open a false gap in a compound that is really a metal, as many with one d electron or a mixed valence are.", "The onsets share the error of HSE06's gap. In our tests on 44 magnetic insulators of 3d metals, HSE06 missed the measured gap, mostly an edge of absorption, by 0.7 eV on average, and was usually too wide.", "Coordinates of k are in the reciprocal axes of the conventional cell.", "The remaining notes are on the crystal's structure and ground state.", "In our tests on oxides, the gap in r²SCAN with a U missed measured ones by 0.5 eV on average, and was about as often too wide as too narrow.", "r²SCAN+U can choose the wrong magnetic order, or give one to a crystal that really has none."], "caution": "Some of these results are doubtful; see the notes after them.", "values": {"refractive_index_at_long_wavelengths": 2.7, "electronic_permittivity": 7.26, "refractive_index_at_589_nm": 3.73, "refractive_index_at_589_nm_by_polarisation": {"nearly perpendicular to the ab plane": 2.75, "along b": 4.0, "at 3° from a": 4.28}, "birefringence_at_long_wavelengths": 0.542, "birefringence_at_589_nm": 1.537, "abbe_number": null, "onset_of_direct_absorption_at_1_per_μm_eV": 1.58, "onset_above_band_gap_eV": 0.02, "onset_of_direct_absorption_at_10_per_μm_eV": 1.83, "direct_absorption_at_589_nm_per_μm": 23, "efficiency_of_an_ideal_solar_cell_0.5_μm_thick_by_direct_absorption_percent": 30.5}, "structure": {"cell": {"a": 15.101, "b": 8.778, "c": 9.126, "beta": 123.79}, "sites": [["Ca", "2a", 0, 0, 0], ["Ca", "2b", 0, 0.4849, 0.5], ["Ca", "4c", 0.075, 0.6709, 0.2473], ["Ca", "4c", 0.0755, 0.1748, 0.7494], ["Ca", "4c", 0.1721, 0.0254, 0.4953], ["Ca", "4c", 0.1792, 0.527, 0.0037], ["Ca", "4c", 0.2469, 0.697, 0.7474], ["Co", "4c", 0.1249, 0.8441, 0.8819], ["Co", "4c", 0.1322, 0.3481, 0.3815], ["O", "4c", 0.007, 0.9178, 0.2647], ["O", "4c", 0.0155, 0.4242, 0.7782], ["O", "4c", 0.0831, 0.6613, 0.7326], ["O", "4c", 0.0862, 0.188, 0.2328], ["O", "4c", 0.0898, 0.2457, 0.5118], ["O", "4c", 0.0903, 0.7488, 0.0177], ["O", "4c", 0.1549, 0.9439, 0.7213], ["O", "4c", 0.1608, 0.0244, 0.0124], ["O", "4c", 0.1605, 0.5136, 0.5092], ["O", "4c", 0.1694, 0.4514, 0.2358], ["O", "4c", 0.2336, 0.7734, 0.485], ["O", "4c", 0.2413, 0.2813, 0.9931]], "relaxed_in": "r²SCAN+U (U = 2.3 eV on Co)", "starting_structure": "a calculated one from the Materials Project"}, "ground_state": {"method": "r²SCAN+U", "program": "dft", "energy_above_hull_meV_per_atom": 168, "magnetic_order": "ferromagnetic", "kind_of_order_is_decided_in_this_method": false}, "notes_on_the_results": {"notes": ["Every transition is moved up by 1.08 eV, which makes the least direct gap 1.56 eV, as in HSE06. That is also its band gap.", "The transition across r²SCAN+U's least direct gap, at a point near k = (0, 0.67, 0), is weak: its Kane energy 2|p|²/m is 0.02 eV, as a mean over polarisations. No transition at that point up to 3.0 eV higher has a mean Kane energy of 1 eV.", "The polarisations' onsets lie close together: their spread, from where one reaches 1 per μm to where all do, is 0.06 eV.", "Up to 9 eV, the mean ε₂, smoothed by 0.1 eV, has peaks of 11 at 2.3 eV and 3.5 at 6.5 eV.", "Light of 589 nm lies above the direct gap, so the index there is the real part of a complex one, which we haven't tested and which can change fast with the wavelength. The mean index doesn't rise from 656 nm to 486, where it is 3.61 and 2.47, so it has no Abbe number.", "Sunlight (AM1.5G) offers 27.0 mA/cm² above the band gap of 1.56 eV, of which a film 500 nm thick on a mirror, with no reflection at its front, absorbs 26.3. With only the radiative loss of a perfect absorber with that gap, a film's efficiency would be 30.5%. That is as uncertain as the absorption near the edge.", "The shift exceeds the gap that it corrects, so the strength of the absorption near the edge is uncertain. Where that absorption is strong, the index is uncertain too, even at long wavelengths. In a magnet one shift for all transitions is crude, and those within an ion's own shell, which colour many such crystals, are missing.", "The remaining notes are on the crystal's structure and ground state.", "The magnetic order is undecided, since the lowest states are too close to rank with confidence.", "The gap depends on the order: in r²SCAN+U and on the same k-points, another state, with opposed spins and no net moment, has a gap that is 0.06 eV wider."]}, "run_times": {"this_property": ["HSE06 single point with band energies (40 atoms, 16 k-points, bands at 5 k-points, spin-polarised): 2.1 min on 32 vCPUs (AMD EPYC).", "r²SCAN+U single point with independent-particle optics (40 atoms, 96 k-points, 364 bands, k·p interpolation between the k-points, spin-polarised): 6.9 min on 16 vCPUs (AMD EPYC).", "r²SCAN+U single point with independent-particle optics (40 atoms, 96 k-points, 1 k-point for the optics, 126 empty bands, spin-polarised): 6.0 min on 16 vCPUs (AMD EPYC).", "Together these used 4.6 vCPU-hours."]}}